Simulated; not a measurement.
{"formula": "TiFePtZn", "space_group": "F-43m", "property": "plasma frequency and Fermi velocity", "method": {"name": "r²SCAN", "program": "The DFT code and BoltzTraP2 26.3.1", "known_error": "In our tests on 28 metals, its plasma frequencies missed the measured ones by 13% in the median and were mostly too high, most of all in the magnets Fe and FeSn, at 1.7 and 2.6 times the measured."}, "notes": ["BoltzTraP2 interpolated the bands from 300 irreducible k-points. The sums over the Fermi surface are at 300 K, without spin–orbit coupling, averaged over magnetic domains. The plasma frequency is Drude's, unscreened. All electrons are taken to have one mean free path λ, which isn't calculated. Correlations that make electrons heavier are left out.", "These are the figures of the magnetic order that is given, and can change much with that order.", "The remaining notes are on the crystal's structure and ground state.", "r²SCAN puts the magnetic metals Cr, Fe and Co too low in energy beside many of their compounds, so one that has been made can seem unstable, most of all where that element is among its competing phases.", "r²SCAN can give a metal moments that are too large, or that the real one lacks, and can choose the wrong order."], "caution": "The crystal's structure or ground state is in some doubt; see the notes after the results.", "values": {"plasma_frequency_eV": 3.27, "rms_fermi_velocity_1e5_m_per_s": 4.27, "resistivity_times_mean_free_path_1e-16_ohm_m2": 21.1}, "structure": {"cell": {"a": 6.083}, "sites": [["Ti", "4a", 0, 0, 0], ["Fe", "4c", 0.25, 0.25, 0.25], ["Pt", "4d", 0.75, 0.75, 0.75], ["Zn", "4b", 0.5, 0.5, 0.5]], "relaxed_in": "r²SCAN", "starting_structure": "a calculated one from the Open Quantum Materials Database"}, "ground_state": {"method": "r²SCAN", "program": "dft", "energy_above_hull_meV_per_atom": 92, "magnetic_order": "antiferromagnetic"}, "notes_on_the_results": {"notes": ["On their own k-mesh, these sums have 0.32 states per eV and atom at the Fermi level.", "The remaining notes are on the crystal's structure and ground state.", "In its magnetic order, a distortion strains the crystal by up to 1.6% and shifts atoms by up to 0.03 Å, which is averaged out in the structure that is given.", "The search for the ground state has two passes, and its times and messages cover both. That descent is used where it ends clearly lower. The competing phases had no such descent, so a magnetic one may have a lower state too, which would raise the crystal against it.", "The filling of the orbitals can lower the symmetry, and so split sites and k-points that would be equivalent. The space group, polarity and names of k-points here are those of the structure with any slight distortion averaged out. To within 0.01 Å, the relaxed atoms themselves have the space group Imm2."]}, "run_times": {"this_property": ["r²SCAN single point with band energies, 3 runs (8 atoms, 768 k-points, spin-polarised): from 99 s (bands at 123 k-points) to 3.2 min (bands at 320 k-points) on 4 vCPUs (Intel Xeon), summing to 7.2 min.", "BoltzTraP2, band interpolation and Boltzmann transport, 2 runs (8 atoms): 17 s (8 bands, 300 irreducible k-points) and 26 s (10 bands, 123 irreducible k-points) on 4 vCPUs (AMD EPYC).", "Together these used 32 vCPU-minutes."]}}